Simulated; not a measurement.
{"material": "amorphous Ta₆₉La₃₁ oxide", "family": "amorphous high-κ oxides", "design": {"base": "Ta", "second": "La", "second_percent": 31, "third": null, "third_percent": 0, "fourth": null, "fourth_percent": 0, "nitrogen": 0}, "nominal_atomic_percent": {"La": 9.72, "O": 68.65, "Ta": 21.63}, "method": "One cell of this glass, which learned potentials quenched from the melt and DFT then relaxed. One cell's values scatter about the glass's. Springs kept the hot anions from pairing. So fast a quench leaves more disorder than a real glass has, and the composition may really crystallise or unmix. VASP then calculated the cells in r²SCAN+rVV10 at one k-point, without spin. A cell counts as relaxed if no force is over 0.15 eV/Å. A learned potential proposes how the ions follow a strain or a field, and directions in which it slides are pinned. That can leave one cell's modulus a fifth too high. The moduli are Voigt's averages, an upper bound. Neighbours are counted within 1.32 times the cation's usual distance to its three nearest anions, and their means are over the cations. The mean bond length averages each kind of bond's median. The formation energy is from the elements' crystals and molecules, whose runs had their own cutoff and k-meshes, with no correction. The electrons' responses are plain r²SCAN's. The spectrum is of independent electrons on a finer mesh, with the empty bands raised by HSE06's shift. Tauc's line is fitted where α is 30,000 to 200,000 per cm, and no gap is given where it ends well below the cells' lowest transitions. The index is at 633 nm, from ε∞ in a finite field, with that spectrum's dispersion.", "check_against_measurements": {"summary": "Against measurements on dense films and bulk glasses of oxides and oxynitrides, this method's mean error, and its root-mean-square error in a change, were: density 1% low and 5% (45 cases); Young's modulus 18% low and 21% (29 cases); index 1% high and 3% (34 cases); dielectric constant κ 3% low and 37% (76 cases); Tauc gap 13% low and 23% (31 cases, and 1 with no value). Over amorphous materials of all sorts, they were 1% high and 2% for 50 bond lengths, and 1% high and 13% for 53 coordination numbers. No formation energy or thermal conductivity was compared.", "properties": {"density": {"bar": "met", "least_change_taken_as_resolved": "12%"}, "Young's modulus": {"bar": "missed, with an error in a change of 21% (23% among films), against a bar of 11% and 64% for predicting no change", "least_change_taken_as_resolved": "26%"}, "refractive index": {"bar": "missed, with an error in a change of 4.1% among films, against a bar of 3.5% and 19% for predicting no change", "least_change_taken_as_resolved": "7%"}, "dielectric constant κ": {"bar": "missed, with an error in a change of 37% (45% among films), against a bar of 15% and 90% for predicting no change", "least_change_taken_as_resolved": "57%"}, "Tauc gap": {"bar": "missed, with an error in a change of 23%, against a bar of 9% and 39% for predicting no change", "least_change_taken_as_resolved": "26%"}, "mean bond length": {"bar": "missed, with an error in a change of 2.7% among films, against a bar of 2% and 22% for predicting no change", "least_change_taken_as_resolved": "4%"}, "mean coordination number": {"bar": "missed, with an error in a change of 13% (15% among films), against a bar of 10% and 69% for predicting no change", "least_change_taken_as_resolved": "17%"}}}, "known_limit": "In the comparison with measurements, five of nine films with much La or Zr had a calculated κ of 1.6 to 1.8 times the measured one, though two of LaLuO₃ had a third too little. So a rise in κ that comes from adding either may not be real.", "atoms_in_the_cell": {"La": 10, "O": 70, "Ta": 22}, "density_g_per_cm3": 6.805, "youngs_modulus_gpa": 57.117, "mean_coordination": 6.0, "mean_bond_length_angstrom": 2.156, "formation_energy_ev_per_atom": -3.259, "static_dielectric_constant": 16.235, "refractive_index": 1.982, "tauc_gap_ev": 5.155, "bulk_modulus_gpa": 53.892, "shear_modulus_gpa": 21.58, "electronic_dielectric_constant": 3.794, "hse06_gap_between_levels_at_gamma_ev": 5.135, "failures": [], "structure_from_the_learned_potential": {"cubic_cell_side_angstrom": 11.756, "positions_angstrom": {"La": [[3.513, 6.027, 7.249], [2.689, 1.926, 5.573], [1.653, 0.875, 11.282], [6.76, 3.354, 10.828], [8.847, 5.673, 4.578], [3.634, 11.273, 2.739], [6.779, 2.867, 6.803], [9.353, 9.535, 7.357], [0.129, 6.14, 2.522], [6.475, 7.063, 9.944]], "O": [[2.391, 4.521, 5.474], [1.134, 11.728, 9.203], [1.341, 3.12, 10.625], [5.831, 6.33, 7.582], [8.185, 0.924, 2.552], [7.379, 5.467, 0.055], [8.045, 3.424, 4.192], [8.819, 9.506, 4.534], [10.763, 11.429, 7.41], [11.205, 4.992, 7.711], [7.766, 8.1, 11.648], [7.868, 7.595, 2.641], [5.031, 4.022, 5.536], [2.702, 6.182, 3.042], [1.168, 6.494, 6.635], [3.164, 9.238, 4.564], [2.232, 11.005, 6.627], [2.273, 9.336, 11.148], [10.046, 7.497, 0.628], [3.108, 1.449, 1.307], [7.2, 8.678, 7.859], [5.396, 8.087, 2.993], [10.236, 7.391, 7.355], [4.532, 3.48, 0.167], [4.972, 4.711, 9.636], [11.207, 9.773, 0.206], [5.52, 1.317, 2.344], [10.642, 1.704, 3.925], [4.244, 8.47, 6.986], [0.455, 8.632, 2.785], [2.391, 5.378, 11.031], [5.248, 10.716, 0.79], [11.273, 4.814, 4.645], [10.32, 4.019, 10.03], [9.403, 9.429, 9.741], [10.788, 10.821, 2.971], [6.297, 1.463, 9.045], [3.832, 11.283, 10.18], [1.487, 11.068, 1.552], [7.244, 7.366, 5.213], [3.202, 3.099, 3.437], [11.444, 9.55, 5.674], [4.169, 7.633, 11.13], [1.648, 0.675, 3.811], [0.269, 9.026, 8.35], [9.386, 5.38, 2.253], [0.634, 2.699, 6.344], [4.87, 11.014, 7.634], [4.341, 1.89, 7.271], [1.162, 7.362, 0.56], [2.261, 7.35, 8.915], [6.674, 10.509, 2.919], [8.621, 4.577, 6.656], [0.127, 6.391, 9.919], [7.971, 3.446, 8.836], [2.523, 4.296, 8.441], [3.564, 2.011, 9.898], [4.222, 0.005, 4.96], [5.743, 9.358, 10.08], [0.02, 1.474, 1.204], [8.366, 10.665, 0.567], [8.527, 6.199, 9.19], [6.932, 1.299, 0.044], [8.026, 1.136, 5.688], [10.436, 7.337, 4.032], [5.866, 9.524, 5.32], [11.626, 4.716, 0.75], [3.055, 8.939, 1.892], [4.33, 6.61, 4.935], [5.172, 4.453, 2.705]], "Ta": [[7.026, 8.943, 3.814], [0.541, 4.508, 6.126], [8.747, 1.758, 4.121], [1.044, 9.276, 1.078], [4.648, 0.806, 8.761], [0.176, 4.595, 10.757], [10.701, 9.198, 4.08], [3.617, 7.844, 3.377], [9.34, 9.223, 11.52], [4.052, 4.794, 4.161], [3.328, 3.905, 10.056], [4.384, 9.776, 11.142], [6.098, 7.915, 6.636], [4.372, 2.716, 1.882], [6.99, 0.018, 1.33], [3.997, 10.291, 6.117], [0.661, 10.777, 7.752], [0.069, 0.64, 2.81], [8.462, 6.564, 1.158], [9.275, 4.75, 8.436], [2.358, 7.298, 10.775], [0.137, 7.091, 8.091]]}}, "structure_relaxed_by_dft": {"cubic_cell_side_angstrom": 11.656, "positions_angstrom": {"La": [[3.447, 5.964, 7.126], [2.828, 1.997, 5.543], [1.568, 0.83, 11.139], [6.76, 3.423, 10.643], [8.778, 5.578, 4.505], [3.662, 11.238, 2.743], [6.725, 2.764, 6.672], [9.182, 9.507, 7.273], [0.219, 6.004, 2.595], [6.293, 7.051, 9.87]], "O": [[2.334, 4.532, 5.322], [1.089, 11.619, 9.038], [1.25, 3.07, 10.479], [5.756, 6.196, 7.456], [8.208, 0.919, 2.567], [7.164, 5.495, 0.103], [7.982, 3.276, 4.334], [8.848, 9.45, 4.584], [10.59, 11.375, 7.262], [11.102, 4.898, 7.725], [7.625, 8.107, 11.557], [7.949, 7.667, 2.592], [4.888, 3.908, 5.438], [2.749, 6.155, 2.919], [1.062, 6.437, 6.535], [3.208, 9.22, 4.42], [2.243, 10.902, 6.534], [2.129, 9.253, 11.017], [9.936, 7.412, 0.439], [3.145, 1.395, 1.194], [7.077, 8.545, 7.835], [5.457, 8.069, 2.906], [10.018, 7.283, 7.37], [4.435, 3.477, 0.041], [4.863, 4.663, 9.423], [11.063, 9.721, 0.261], [5.454, 1.314, 2.456], [10.646, 1.638, 4.005], [4.178, 8.35, 6.873], [0.608, 8.524, 2.84], [2.306, 5.3, 10.885], [5.26, 10.694, 0.831], [11.133, 4.663, 4.66], [10.119, 4.032, 10.062], [9.277, 9.442, 9.619], [10.762, 10.696, 2.993], [6.25, 1.33, 9.203], [3.726, 11.176, 10.238], [1.469, 10.982, 1.597], [7.252, 7.307, 5.141], [3.133, 3.169, 3.22], [11.499, 9.464, 5.698], [4.041, 7.522, 11.039], [1.745, 0.747, 3.801], [0.184, 8.972, 8.284], [9.287, 5.331, 2.193], [0.741, 2.603, 6.353], [4.844, 10.837, 7.642], [4.459, 1.818, 7.25], [1.122, 7.275, 0.606], [2.194, 7.291, 8.769], [6.702, 10.51, 2.951], [8.453, 4.638, 6.603], [0.112, 6.384, 9.875], [7.993, 3.229, 8.652], [2.387, 4.245, 8.267], [3.404, 1.946, 9.718], [4.295, 0.049, 4.972], [5.603, 9.3, 10.088], [0.038, 1.521, 1.237], [8.265, 10.705, 0.489], [8.262, 5.984, 9.23], [6.797, 1.569, 0.254], [7.982, 0.947, 5.713], [10.419, 7.242, 4.036], [5.866, 9.449, 5.293], [11.569, 4.628, 0.825], [3.205, 8.943, 1.68], [4.372, 6.589, 4.799], [5.232, 4.406, 2.627]], "Ta": [[7.07, 8.924, 3.799], [0.549, 4.41, 6.131], [8.757, 1.63, 4.187], [1.011, 9.197, 1.072], [4.623, 0.712, 8.788], [0.125, 4.559, 10.708], [10.734, 9.098, 4.106], [3.669, 7.832, 3.238], [9.202, 9.206, 11.391], [4.037, 4.784, 4.013], [3.236, 3.842, 9.893], [4.268, 9.66, 11.215], [6.038, 7.787, 6.539], [4.37, 2.701, 1.767], [6.93, 0.113, 1.361], [3.989, 10.208, 6.071], [0.593, 10.687, 7.574], [0.157, 0.633, 2.81], [8.381, 6.546, 1.103], [9.161, 4.687, 8.357], [2.229, 7.223, 10.642], [0.076, 7.047, 8.026]]}}, "run_times": ["melt and quench on the learned potential PET-MAD-S 1.6 (with VASP's single points, to correct its pressure), 6 runs (102 atoms): 4,970 to 8,666 s each on 4 vCPUs (AMD EPYC, Intel Xeon).", "r²SCAN+rVV10 relaxation in VASP, 6 runs (102 atoms): 868 to 3,652 s each on 16 vCPUs (AMD EPYC, Intel Xeon).", "r²SCAN response to a field in VASP, 4 runs (102 atoms): 2,252 to 4,340 s each on 16 vCPUs (AMD EPYC, Intel Xeon).", "r²SCAN+rVV10 force constants in VASP, 4 runs (102 atoms): 817 to 1,927 s each on 16 vCPUs (AMD EPYC).", "r²SCAN+rVV10 elastic constants in VASP, with no result: 1,666 s on 16 vCPUs (AMD EPYC).", "HSE06 levels in VASP, 4 runs (102 atoms): 387 to 730 s each on 16 vCPUs (AMD EPYC).", "r²SCAN optical spectrum in VASP, 4 runs (102 atoms): 816 to 1,648 s each on 16 vCPUs (AMD EPYC, Intel Xeon).", "r²SCAN+rVV10 elastic constants in VASP, 5 runs (102 atoms): 1,815 to 3,000 s each on 16 vCPUs (AMD EPYC)."]}